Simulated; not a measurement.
{"formula": "NaY(BH4)4", "space_group": "Cmcm", "property": "spin–orbit splittings at the band edges", "method": {"name": "r²SCAN with spin–orbit coupling", "program": "dft", "known_error": "In our tests on 11 semiconductors with no atom heavier than tellurium, r²SCAN's split-off energies were typically 5% under the measured ones (in Carrier and Wei, arXiv:cond-mat/0403409), while its gaps are usually too narrow, and its spin splittings have had only one test against measurement (Sakano et al., arXiv:1205.3005)."}, "notes": ["The bands, and so the gap, were made self-consistent with spin–orbit coupling, with no atom moved.", "The crystal has an inversion, which with time reversal keeps every level twofold, so no band's spins are split.", "Coordinates of k are in the reciprocal axes of the conventional cell.", "The remaining notes are on the crystal's structure and ground state.", "The gap in r²SCAN is typically 20 to 30% too narrow, by our tests."], "values": {"r²SCAN_gap_without_the_coupling_eV": 6.25, "r²SCAN_gap_with_the_coupling_eV": 6.25, "valence_top_at": "near k = (0.46, 0.04, 0.5)", "conduction_bottom_at": "near k = (0, 1, 0.21)", "valence_spin_splitting_meV": 0, "valence_spin_splitting_coefficient_α_eV_Å": 0, "conduction_spin_splitting_meV": 0, "conduction_spin_splitting_coefficient_α_eV_Å": 0}, "structure": {"cell": {"a": 8.393, "b": 12.166, "c": 9.037}, "sites": [["Na", "4a", 0, 0, 0], ["Y", "4c", 0, 0.3496, 0.25], ["B", "8f", 0, 0.2316, 0.0286], ["B", "8g", 0.2424, 0.466, 0.25], ["H", "8f", 0, 0.1766, 0.5813], ["H", "8f", 0, 0.3296, 0.5046], ["H", "8g", 0.1374, 0.0197, 0.25], ["H", "8g", 0.2284, 0.867, 0.25], ["H", "16h", 0.1184, 0.2151, 0.1066], ["H", "16h", 0.1601, 0.4858, 0.1405]], "relaxed_in": "r²SCAN", "starting_structure": "a calculated one from the Materials Project"}, "ground_state": {"method": "r²SCAN", "program": "dft", "energy_above_hull_meV_per_atom": 15, "magnetic_order": "none"}, "notes_on_the_results": {"notes": ["Without the coupling, neither edge is a threefold level that lies clear of the other bands, so no split-off energy is given."]}, "run_times": {"this_property": ["r²SCAN+SOC single point with band energies (44 atoms, 3×3×3 k-mesh, with a search for the band edges over many further k-points): 13 s on 16 vCPUs (AMD EPYC)."]}}